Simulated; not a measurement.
{"formula": "SmTe", "space_group": "Fm-3m", "property": "the elastic constants, and the bulk, shear and Young's moduli", "method": {"name": "small strains, starting from the crystal as relaxed in PBE", "program": "our DFT code", "run_in": "PBE", "as_run": ["Our DFT code strained the relaxed crystal, in PBE."], "in_general": "The cell is strained slightly along each independent direction, its atoms are relaxed, and the elastic constants are read from the stresses, in the ground state's own method and magnetic order. The moduli are Hill's means for a dense polycrystal at 0 K. They say how a perfect crystal gives at first, and nothing of when it yields or breaks. Our DFT code, VASP or ABINIT gives the forces and stresses, and our own scripts fit the constants to them. Outside our DFT code they also relax the atoms, and they correct VASP's stress for its cutoff.", "caveats": ["The ground state's runs didn't search the filling of the open d or f shell, so a state of lower energy, perhaps with a gap, may have been missed.", "Its ground states have the 4f electrons of Sm in the valence, without multiplets, so a moment is a spin moment alone. The real Sm²⁺ ion has no moment in its ground state, since its orbital moment cancels its spin. So the magnetic order here isn't real, though in our tests with r²SCAN+U it moved the gap by 0.5 eV."]}, "notes": ["Our DFT code strained the relaxed crystal, in PBE."], "structure": {"cell": {"a": 6.498}, "sites": [["Sm", "4a", 0, 0, 0], ["Te", "4b", 0.5, 0.5, 0.5]], "relaxed_in": "PBE", "starting_structure": "a measured one from the Crystallography Open Database"}, "values": {"bulk_modulus_in_GPa": 36, "shear_modulus_in_GPa": 24, "Young's_modulus_in_GPa": 59}, "notes_on_the_results": {"notes": ["Elastic constants in GPa (atoms relaxed under strains of about 2%): C₁₁ = 97.5, C₁₂ = 4.5, C₄₄ = 15.0.", "A polycrystal, by Hill's mean: bulk modulus 35.5 GPa, shear modulus 24.0 GPa, Young's modulus 58.8 GPa, Poisson's ratio 0.22."]}, "run_times": {"this_calculation": ["Our DFT code, PBE relaxation in a fixed cell for the elastic constants, 2 runs (2 atoms, 18×18×18 k-mesh, spin-polarised, 1 step): 39 to 53 s each on 16 vCPUs.", "Our DFT code, PBE relaxation in a fixed cell for the elastic constants (2 atoms, 18×18×18 k-mesh, spin-polarised, 1 step): 17 s on 4 vCPUs (AMD EPYC).", "Together these used 26 vCPU-minutes."]}}